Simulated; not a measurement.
{"material": "amorphous SiO₂/largely crystalline HfO₂ with an oxide layer of 75% Ca and 25% La", "family": "dipole layers between amorphous silica and largely crystalline hafnia", "design": {"dopant": "La", "codopant": "Ca", "share": 75}, "added_cations_1e14_per_cm2": {"Ca": 5.44, "La": 1.81}, "method": "Learned potentials made this structure. NEP89 quenched the two films, and PET-MAD relaxed them, and then, with every mass set to 25 u, melted the middle of the stack at 5000 K, held it at 3200 K for 4.5 ps, cooled it to 1400 K in 9 ps and then to 100 K, and relaxed it. r²SCAN in our DFT code at 500 eV (PAW, Γ point, dipole correction) then relaxed it for up to 12 steps, towards 0.12 eV/Å. Atoms tagged 0 stayed where the potentials put them, and those tagged 2 moved as one body. The undoped stacks' and crystalline oxides' values were calculated beforehand in our DFT code, with the same PAW files. A threshold shift is the vacuum step of a blank, which is the same stack with a layer of HfO₂, less this stack's.", "check_against_measurements": {"summary": "This method missed its check against measured shifts twice. At first, against the stack with no layer, only three of La, Al, Y, Mg and Sc had the right sign, where four were asked. The blank was brought in after that, and Ti, Ta, Sr and three lanthanides were tried, the last with Y standing in for them in the melt. Differences between layers were then 0.32 V off (root mean square), where 0.25 was allowed and predicting no change gives 0.44. Against the blank, ten of the 11 shifts were too negative, and two of the three measured as positive weren't reproduced. The most negative shift was about twice the largest reported for it, and for the four new elements with negative measured shifts, differences were no better than predicting none. So the check supports a large change's direction, and not its size. Most measured doses are unknown, and two values are inferred from abstracts. The other elements, and the gap, thickness and energy, are unchecked.", "properties": {"threshold shift": {"bar": "missed, with differences between layers 0.32 V off, where 0.25 was allowed and predicting no change gives 0.44, and two of three measured positive shifts not reproduced", "least_change_taken_as_resolved": "0.75 V"}}}, "limits": "There is no silicon channel, gate metal or fixed charge, and the layer was put at the interface by hand. The potentials have no explicit long-range electrostatics. PET-MAD's energies favour large dipoles more than r²SCAN's do, so it probably exaggerates differences between layers. The slab's free faces can set its gap. The melt's height is fixed by an assumed volume for each oxide, which the added thickness mostly repeats.", "zero_of_the_shifts": "The blank only adds HfO₂ to HfO₂, which should shift nothing, yet its vacuum step lies 0.26 ± 0.05 V from that of the stack with no layer, for an unknown cause. So the zero of these shifts is unsure by about that much, and those from the blank were mostly more negative than the measured ones.", "cells": 128, "threshold_shift_V": {"mean": -0.811, "standard_error": 0.077}, "added_thickness_angstrom": {"mean": 2.264, "standard_error": 0.022}, "slab_gap_r2SCAN_plus_HSE06_opening_eV": {"mean": 4.878, "standard_error": 0.05}, "energy_per_cation_from_crystalline_oxide_eV": {"mean": -0.595, "standard_error": 0.029}, "single_cells_shifts_V": [-0.27, -1.95, -2.25, -0.71, -1.72, -0.77, -0.93, -0.88, -0.26, -1.29, -1.16, -1.94, -1.01, -1.82, -0.52, -2.0, -1.23, -1.37, 0.44, -0.04, -0.76, -0.87, -0.93, -0.25, 1.57, -0.84, -1.87, -1.73, -0.53, -1.66, -1.14, -0.82, -1.06, 0.74, 0.04, -0.56, -0.78, -1.61, -0.84, -0.9, -3.8, -0.65, -2.45, 0.46, -2.18, 1.23, 1.11, -0.3, 0.41, -1.1, -1.52, -1.07, -1.59, 0.28, 0.13, -0.76, -0.8, -1.27, -1.57, -0.26, -0.81, -0.56, -1.26, -1.35, -0.89, -0.8, -0.66, -0.72, -0.71, -0.61, 0.32, 0.16, 1.45, 0.4, -0.82, -1.5, 0.65, -0.83, -1.41, -0.8, -0.02, 0.6, -1.45, -2.31, -0.01, -2.05, -1.03, 0.02, -1.84, -1.55, -1.6, -0.8, -0.66, -0.53, -0.01, -1.69, -1.9, -0.94, -2.49, -1.73, -1.6, -0.45, -1.34, -1.59, -0.75, 0.72, 1.04, -0.32, -0.81, -0.99, -1.36, -0.09, -1.78, -1.19, 0.23, -0.2, -0.85, -0.54, -0.05, -1.21, -0.34, -1.44, -0.13, -0.87, 0.09, -0.36, -1.22, -1.53], "report": "Means over 128 cells, each ± its standard error. Of its oxygens, 55% also bind Si and 55% Hf. Its depths have a standard deviation of 2.2 Å.\nLa: effective coordination number 5.3, with La–O bonds of 2.42 Å. Of its oxygens, 46% also bind Si and 58% Hf. Its depths have a standard deviation of 1.8 Å.\nAgainst the stack with no layer, Si–O–Si bridges change by −2.5 ± 0.2 a cell, and oxygens on just one Si by +5.1 ± 0.4. Against the blank, whose HfO₂ itself opens about two bridges, they change by −0.5 ± 0.2 and +1.0 ± 0.3.\nThickness added to the stack with no layer: +2.26 ± 0.02 Å. The melt was held 2.30 Å taller, by an assumed 31.7 Å³ for each added cation with its oxygen, so this thickness mostly repeats an input.\nGap of the whole slab: 4.88 ± 0.05 eV, against 5.09 in the blank. It is r²SCAN's mean of 3.85 eV, plus the 1.02 eV that HSE06 adds in 4 of the cells.\nIn r²SCAN the highest filled state lies 94% on O, with 35% in the two unmelted outer layers. In r²SCAN the lowest empty state lies 49% on O, 32% on Hf, 8% on Si, 6% on La, with 55% in the two unmelted outer layers. A state's shares are as our DFT code divides it among the atoms, and another division would give other shares.\nEnergy to take in a cation from CaO (space group 225, relaxed in r²SCAN in VASP) and La₂O₃ (space group 164, relaxed in r²SCAN in VASP): −0.60 ± 0.03 eV. It includes what the fast quench leaves in the glass.\nr²SCAN's root mean square force on the melted atoms was 0.22 eV/Å before it relaxed them. The largest force left in a cell has a median of 0.10 eV/Å, and is at most 2.44.", "run_times": ["melt and quench of 2 cells with the learned potential PET-MAD, 64 runs (161 atoms): 1,942 to 5,912 s each on 4 vCPUs (AMD EPYC, Intel Xeon).", "r²SCAN relaxation in our DFT code, 128 runs (161 atoms): 113 to 760 s each on 16 vCPUs (AMD EPYC, Intel Xeon).", "HSE06 single point in our DFT code, 4 runs (161 atoms): 579 to 783 s each on 16 vCPUs (AMD EPYC, Intel Xeon)."]}